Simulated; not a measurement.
{"material": "amorphous Si₅₃Mg₂₃Y₁₉B₅ oxide", "family": "silicate glasses and oxynitrides", "design": {"base": "Si", "second": "Mg", "second_percent": 23, "third": "Y", "third_percent": 19, "fourth": "B", "fourth_percent": 5, "nitrogen": 0}, "nominal_atomic_percent": {"B": 1.89, "Mg": 8.68, "O": 62.26, "Si": 20.0, "Y": 7.17}, "method": "One cell of this glass, which learned potentials quenched from the melt and DFT then relaxed. One cell's values scatter about the glass's. Springs kept the hot anions from pairing. So fast a quench leaves more disorder than a real glass has, and the composition may really crystallise or unmix. VASP then calculated the cells in r²SCAN+rVV10 at one k-point, without spin. A cell counts as relaxed if no force is over 0.15 eV/Å. A learned potential proposes how the ions follow a strain or a field, and directions in which it slides are pinned. That can leave one cell's modulus a fifth too high. The moduli are Voigt's averages, an upper bound. Neighbours are counted within 1.32 times the cation's usual distance to its three nearest anions, and their means are over the cations. The mean bond length averages each kind of bond's median. The formation energy is from the elements' crystals and molecules, whose runs had their own cutoff and k-meshes, with no correction. The electrons' responses are plain r²SCAN's. The spectrum is of independent electrons on a finer mesh, with the empty bands raised by HSE06's shift. Tauc's line is fitted where α is 30,000 to 200,000 per cm, and no gap is given where it ends well below the cells' lowest transitions. The index is at 633 nm, from ε∞ in a finite field, with that spectrum's dispersion.", "check_against_measurements": {"summary": "Against measurements on dense films and bulk glasses of oxides and oxynitrides, this method's mean error, and its root-mean-square error in a change, were: density 1% low and 5% (45 cases); Young's modulus 18% low and 21% (29 cases); index 1% high and 3% (34 cases); dielectric constant κ 3% low and 37% (76 cases); Tauc gap 13% low and 23% (31 cases, and 1 with no value). Over amorphous materials of all sorts, they were 1% high and 2% for 50 bond lengths, and 1% high and 13% for 53 coordination numbers. No formation energy or thermal conductivity was compared.", "properties": {"density": {"bar": "met", "least_change_taken_as_resolved": "12%"}, "Young's modulus": {"bar": "missed, with an error in a change of 21% (23% among films), against a bar of 11% and 64% for predicting no change", "least_change_taken_as_resolved": "26%"}, "refractive index": {"bar": "missed, with an error in a change of 4.1% among films, against a bar of 3.5% and 19% for predicting no change", "least_change_taken_as_resolved": "7%"}, "dielectric constant κ": {"bar": "missed, with an error in a change of 37% (45% among films), against a bar of 15% and 90% for predicting no change", "least_change_taken_as_resolved": "57%"}, "Tauc gap": {"bar": "missed, with an error in a change of 23%, against a bar of 9% and 39% for predicting no change", "least_change_taken_as_resolved": "26%"}, "mean bond length": {"bar": "missed, with an error in a change of 2.7% among films, against a bar of 2% and 22% for predicting no change", "least_change_taken_as_resolved": "4%"}, "mean coordination number": {"bar": "missed, with an error in a change of 13% (15% among films), against a bar of 10% and 69% for predicting no change", "least_change_taken_as_resolved": "17%"}}}, "atoms_in_the_cell": {"B": 2, "Mg": 8, "O": 63, "Si": 20, "Y": 8}, "density_g_per_cm3": 3.362, "youngs_modulus_gpa": 99.732, "mean_coordination": 4.711, "mean_bond_length_angstrom": 1.929, "formation_energy_ev_per_atom": -3.15, "static_dielectric_constant": 8.093, "refractive_index": 1.68, "tauc_gap_ev": 6.433, "bulk_modulus_gpa": 74.82, "shear_modulus_gpa": 39.024, "electronic_dielectric_constant": 2.777, "hse06_gap_between_levels_at_gamma_ev": 5.712, "failures": [], "structure_from_the_learned_potential": {"cubic_cell_side_angstrom": 10.733, "positions_angstrom": {"B": [[0.447, 8.891, 1.221], [8.828, 8.998, 4.593]], "Mg": [[5.23, 3.991, 1.571], [5.901, 0.481, 7.838], [7.077, 1.909, 0.053], [2.228, 8.324, 6.365], [8.897, 2.791, 2.286], [5.594, 3.504, 6.141], [10.711, 4.759, 6.304], [6.122, 8.71, 5.022]], "O": [[2.597, 6.496, 5.04], [5.939, 3.559, 10.549], [9.062, 7.6, 4.758], [8.907, 7.802, 7.921], [6.515, 6.796, 5.002], [9.909, 2.982, 6.691], [3.048, 10.16, 2.259], [7.419, 2.972, 5.961], [4.483, 8.499, 3.928], [1.49, 8.273, 0.488], [3.625, 6.868, 7.318], [9.92, 3.835, 9.927], [6.896, 2.652, 2.186], [3.7, 3.286, 9.33], [1.996, 3.54, 0.626], [8.215, 9.764, 1.551], [1.945, 1.781, 8.482], [6.165, 7.576, 8.173], [8.35, 5.312, 3.781], [4.43, 4.896, 5.573], [4.611, 1.818, 6.207], [2.599, 0.864, 10.729], [3.755, 5.353, 1.703], [7.971, 5.515, 9.595], [5.835, 0.624, 1.051], [5.895, 0.893, 3.876], [5.804, 8.533, 1.267], [0.993, 1.059, 4.571], [1.964, 8.913, 4.453], [10.54, 5.55, 8.124], [10.391, 0.44, 2.504], [1.236, 5.554, 2.274], [3.547, 0.157, 4.672], [7.666, 9.499, 4.352], [8.879, 1.436, 0.726], [1.944, 5.838, 10.384], [2.069, 4.578, 6.99], [4.68, 5.737, 9.447], [9.952, 0.176, 8.809], [5.943, 3.991, 7.958], [0.443, 7.426, 6.408], [2.28, 3.508, 3.683], [2.029, 10.073, 7.232], [0.627, 7.855, 8.927], [8.622, 5.55, 6.351], [10.195, 6.416, 0.085], [7.772, 8.215, 10.275], [0.044, 3.135, 2.558], [8.022, 7.203, 1.936], [10.004, 9.742, 4.711], [6.162, 5.413, 2.444], [8.584, 4.698, 1.326], [10.611, 9.923, 0.444], [5.608, 10.21, 6.17], [3.984, 8.388, 9.481], [9.157, 1.664, 4.35], [4.313, 2.347, 2.294], [8.585, 0.688, 6.628], [7.425, 9.88, 8.345], [0.004, 8.43, 2.34], [4.513, 0.708, 9.114], [0.193, 5.094, 4.488], [7.531, 1.606, 8.808]], "Si": [[10.311, 0.488, 4.115], [5.728, 1.549, 2.385], [9.415, 0.039, 1.252], [0.897, 4.246, 3.333], [2.308, 5.04, 1.129], [9.175, 5.137, 10.562], [8.515, 0.425, 8.227], [3.135, 5.578, 6.269], [7.724, 5.682, 2.338], [8.764, 2.124, 5.873], [10.374, 7.128, 7.755], [4.619, 7.174, 8.664], [0.855, 7.055, 10.344], [7.376, 8.441, 1.107], [3.29, 1.68, 9.474], [3.236, 9.532, 3.73], [5.133, 4.179, 9.318], [8.055, 6.296, 5.057], [5.034, 0.613, 5.197], [7.555, 8.253, 8.702]], "Y": [[1.242, 3.948, 9.124], [2.257, 1.22, 6.271], [0.528, 7.285, 4.083], [4.344, 9.846, 0.42], [1.155, 10.26, 9.194], [4.568, 6.258, 3.718], [8.205, 4.098, 7.999], [2.102, 1.824, 2.257]]}}, "structure_relaxed_by_dft": {"cubic_cell_side_angstrom": 10.724, "positions_angstrom": {"B": [[0.457, 8.887, 1.222], [8.807, 8.992, 4.593]], "Mg": [[5.232, 3.979, 1.571], [5.892, 0.51, 7.83], [7.066, 1.905, 0.04], [2.23, 8.325, 6.356], [8.898, 2.78, 2.267], [5.593, 3.517, 6.129], [10.703, 4.749, 6.303], [6.11, 8.698, 5.052]], "O": [[2.589, 6.504, 5.031], [5.941, 3.557, 10.538], [9.048, 7.593, 4.763], [8.888, 7.8, 7.909], [6.509, 6.786, 5.005], [9.907, 2.968, 6.686], [3.037, 10.152, 2.257], [7.41, 2.968, 5.947], [4.472, 8.506, 3.947], [1.508, 8.27, 0.488], [3.616, 6.855, 7.311], [9.919, 3.828, 9.933], [6.902, 2.642, 2.174], [3.706, 3.29, 9.313], [2.011, 3.529, 0.616], [8.214, 9.747, 1.553], [1.947, 1.779, 8.48], [6.144, 7.587, 8.161], [8.35, 5.301, 3.788], [4.424, 4.897, 5.552], [4.613, 1.831, 6.209], [2.599, 0.867, 0.006], [3.764, 5.355, 1.693], [7.967, 5.511, 9.595], [5.839, 0.607, 1.042], [5.896, 0.884, 3.872], [5.787, 8.512, 1.28], [0.993, 1.06, 4.569], [1.946, 8.924, 4.453], [10.532, 5.548, 8.122], [10.383, 0.439, 2.494], [1.241, 5.536, 2.263], [3.543, 0.179, 4.665], [7.64, 9.489, 4.347], [8.87, 1.429, 0.706], [1.949, 5.833, 10.366], [2.063, 4.569, 6.978], [4.678, 5.744, 9.449], [9.953, 0.175, 8.8], [5.945, 4.005, 7.945], [0.443, 7.43, 6.408], [2.286, 3.5, 3.686], [2.041, 10.071, 7.22], [0.613, 7.856, 8.927], [8.622, 5.541, 6.36], [10.196, 6.411, 0.103], [7.759, 8.209, 10.27], [0.047, 3.126, 2.553], [8.013, 7.189, 1.937], [9.988, 9.736, 4.709], [6.16, 5.389, 2.462], [8.582, 4.689, 1.332], [10.61, 9.914, 0.435], [5.6, 10.209, 6.175], [3.951, 8.387, 9.469], [9.149, 1.661, 4.336], [4.318, 2.332, 2.286], [8.579, 0.682, 6.614], [7.416, 9.883, 8.349], [0.015, 8.425, 2.342], [4.516, 0.71, 9.118], [0.197, 5.087, 4.488], [7.532, 1.62, 8.787]], "Si": [[10.305, 0.485, 4.106], [5.737, 1.532, 2.379], [9.41, 0.033, 1.239], [0.9, 4.237, 3.332], [2.317, 5.034, 1.116], [9.175, 5.135, 10.564], [8.515, 0.427, 8.217], [3.126, 5.571, 6.254], [7.722, 5.668, 2.346], [8.756, 2.12, 5.858], [10.358, 7.125, 7.75], [4.601, 7.174, 8.656], [0.861, 7.052, 10.338], [7.364, 8.43, 1.113], [3.294, 1.686, 9.476], [3.223, 9.54, 3.736], [5.133, 4.187, 9.309], [8.051, 6.285, 5.065], [5.033, 0.622, 5.196], [7.54, 8.253, 8.696]], "Y": [[1.233, 3.934, 9.111], [2.255, 1.242, 6.267], [0.524, 7.281, 4.089], [4.332, 9.827, 0.419], [1.174, 10.242, 9.18], [4.564, 6.267, 3.708], [8.199, 4.084, 8.003], [2.109, 1.811, 2.25]]}}, "run_times": ["melt and quench on the learned potential PET-MAD-S 1.6 (with VASP's single points, to correct its pressure), 6 runs (98 to 103 atoms): 5,877 to 7,697 s each on 4 vCPUs (AMD EPYC).", "r²SCAN+rVV10 relaxation in VASP, 6 runs (98 to 103 atoms): 305 to 717 s each on 16 vCPUs (AMD EPYC, Intel Xeon).", "r²SCAN response to a field in VASP, 4 runs (98 to 103 atoms): 745 to 1,787 s each on 16 vCPUs (AMD EPYC, Intel Xeon).", "r²SCAN+rVV10 force constants in VASP, 4 runs (98 to 103 atoms): 488 to 739 s each on 16 vCPUs (AMD EPYC, Intel Xeon).", "r²SCAN+rVV10 elastic constants in VASP, 6 runs (98 to 103 atoms): 703 to 1,165 s each on 16 vCPUs (AMD EPYC, Intel Xeon).", "HSE06 levels in VASP, 4 runs (98 to 103 atoms): 232 to 306 s each on 16 vCPUs (AMD EPYC).", "r²SCAN optical spectrum in VASP, 4 runs (98 to 103 atoms): 472 to 926 s each on 16 vCPUs (AMD EPYC, Intel Xeon)."]}